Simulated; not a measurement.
{"formula": "SrZnF4", "space_group": "Cmc2_1", "property": "Pockels effect", "method": {"name": "r²SCAN perturbation theory for χ⁽²⁾, the Raman tensors, the Born charges and the vibrations at Γ, in a clamped cell at 0 K and at low optical frequency", "program": "The DFT code, with our own scripts for combining those by Veithen, Gonze and Ghosez's formula", "known_error": "In our tests on ten bulk crystals with gaps over 1.5 eV in r²SCAN, a main entry was typically 16% from the measured one and 0.6 to 1.3 times it, but three or four times off against films of AlN and GaN, and other entries were rougher."}, "notes": ["r is in Voigt's notation, with x, y and z along a, b and c. Symmetry gives the entries that aren't listed, and all change sign in the inverted crystal.", "Each largest value is over all polarisations of the light and directions of the field. The field's sense, which isn't given, is the one that makes r positive, and its parts' signs follow that.", "A field E changes the refractive index n by −n³rE/2.", "The remaining notes are on the crystal's structure and ground state.", "The gap of a halide in r²SCAN is typically 25 to 35% too narrow, by our tests."], "values": {"largest_r_pm_per_V": 2.72, "largest_n3r_pm_per_V": 9.26, "largest_n3r_over_the_permittivity_along_the_field_pm_per_V": 0.61, "of_the_largest_r": {"light_polarised": "at θ = 46° from z and φ = 90° from x", "field": "at θ = 85° from z and φ = 90° from x", "electrons_part_pm_per_V": 0.08, "ions_part_pm_per_V": 2.64, "clamped_permittivity_along_the_field": 15.8, "vibrations_that_give_most": [{"frequency_cm-1": 65, "part_pm_per_V": 3.12, "kinetic_energy": "49% on Sr, 38% on F and 13% on Zn"}, {"frequency_cm-1": 97, "part_pm_per_V": -0.49, "kinetic_energy": "60% on F, 21% on Sr and 19% on Zn"}]}, "of_the_largest_n3r_over_the_permittivity": {"light_polarised": "at θ = 54° from z and φ = 90° from x", "field": "at θ = 51° from z and φ = 90° from x", "refractive_index": 1.503, "r_pm_per_V": 2.35, "electrons_part_pm_per_V": 0.07, "ions_part_pm_per_V": 2.28, "clamped_permittivity_along_the_field": 13.2, "vibrations_that_give_most": [{"frequency_cm-1": 65, "part_pm_per_V": 2.33, "kinetic_energy": "49% on Sr, 38% on F and 13% on Zn"}]}, "r_pm_per_V": {"r42": 2.71, "r23": 1.32, "r33": -0.93, "r13": -0.58, "r51": 0.09}, "electrons_parts_pm_per_V": {"r42": 0.08, "r23": 0.08, "r33": -0.07, "r13": -0.01, "r51": -0.01}, "ions_parts_pm_per_V": {"r42": 2.64, "r23": 1.24, "r33": -0.86, "r13": -0.57, "r51": 0.1}, "refractive_indices_for_light_polarised": {"along a": 1.525, "along b": 1.498, "along c": 1.512}}, "measured": ["Measured on SrZnF4 (I41/a): refractive index 1.455 (at 589 nm, in the basal plane).", "Measured on SrZnF4 (I41/a): refractive index 1.446 (at 589 nm, along c)."], "structure": {"cell": {"a": 4.013, "b": 14.542, "c": 5.621}, "sites": [["Sr", "4a", 0, 0.1598, 0], ["Zn", "4a", 0, 0.415, 0.0525], ["F", "4a", 0, 0.0856, 0.5807], ["F", "4a", 0, 0.2966, 0.2541], ["F", "4a", 0, 0.3338, 0.7694], ["F", "4a", 0, 0.4624, 0.4048]], "relaxed_in": "r²SCAN", "starting_structure": "a calculated one from the Alexandria database"}, "ground_state": {"method": "r²SCAN", "program": "dft", "energy_above_hull_meV_per_atom": 15, "magnetic_order": "none"}, "notes_on_the_results": {"notes": ["The electrons' response keeps r²SCAN's own gap, which is about 5.1 eV on its k-mesh, though a mesh can miss the band edges. The cell is clamped, as above its acoustic resonances, so the part that a piezoelectric strain adds is left out.", "An assumed error of 0.06 eV/Å² in the force constants could change the largest r by about 0.38 pm/V.", "The product n³r is largest for about the same light and field as r.", "An assumed error of 0.06 eV/Å² in the force constants could change the r in the largest n³r over the permittivity by about 0.30 pm/V."]}, "run_times": {"this_property": ["r²SCAN DFPT Raman tensors and χ⁽²⁾ with their ground state (12 atoms, 48 k-points, 144-point k-mesh for the density and further k-points of its own for the field's response): 20 s on 16 vCPUs (AMD EPYC).", "r²SCAN DFPT Γ-point phonons, permittivity and Born charges with their ground state (12 atoms, 60 k-points, further k-points of its own for the field's response): 28 s on 16 vCPUs (Intel Xeon).", "Together these used 13 vCPU-minutes."]}}